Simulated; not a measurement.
{"film": "amorphous InGaZnO₄ of low density (5.24 g/cm³)", "defect": "one added H", "method": "Plane-wave PAW DFT in VASP 6.6.1, with the potentials In_d, Ga_d_GW, Zn, O and H, at 450 eV, in a periodic amorphous cell of about 72 metal atoms, made self-consistent at the one k-point (¼, ¼, ¼). Each run begins with a rough one in PBEsol, which in a charged cell gives a BRMIX warning, as it starts from neutral atoms. Every run is a single point at a structure that r²SCAN relaxed in our DFT code, in a cell that a learned potential had quenched. A defect's structure is a minimum from a search about one site. It needn't be the lowest there, nor its charge the stable one. The cell has one defect for about 100 O, and a uniform background cancels any charge. Its O are matched to the perfect film's by the least movement, which also names any vacant site, and a distance from the defect is from the nearest of that site and its H. r²SCAN and LAK are meta-GGAs, and HSE06 is a screened hybrid. A shift is a core electron's binding energy, as XPS sees it, less its element's mean in the perfect cell. An initial-state shift has no hole, and is that of the depth of r²SCAN's 1s level, for the metals too. A shift with the hole comes from the cost in total energy of taking an electron from one atom's O 1s, In 3d, Ga 2p or Zn 2p shell and out of the cell, while the valence electrons relax, without spin, and the atoms and the other core electrons are held. That cost less the 1s level's depth is set against its mean over eight O, or two atoms of that metal, drawn at random from the perfect cell, and the difference is added to the initial-state shift. A defect's cell is aligned with the perfect one on the levels of the half of the atoms that lie furthest from the defect. The atoms described are any hydroxyl's O, the nearest metal to any H on metal and, where electrons are trapped, the nearby metal or pair of metals whose spheres gain most s electrons in r²SCAN. Beside an H, those must also match the metals that hold the electrons in our DFT code. If that leaves no O or no metal, the most changed one is added, which is that within 4 Å whose 1s level the defect moves most, up or down. In, Ga and Zn count as bonded to O within 2.65, 2.35 and 2.5 Å, and to H within 2.45, 2.2 and 2.25, and H to O within 1.3.", "film's_making": "The film is modelled by 8 cubic, periodic and stoichiometric cells of 168 atoms, with no surface and no hydrogen of their own. A learned potential cooled each from a melt, at 10 K/ps from 1,900 to 700 K, in a swollen box that it then released, which left it less dense, with wider voids. r²SCAN relaxed the cells to zero pressure, though a cube keeps a shear stress of about 1 GPa, and aged them: it put a vacancy (neutral, and +2) or a proton at each O, or a hydride beside each metal atom, relaxed, undid that and relaxed again, and kept any form that was over 0.04 eV lower with no O–O or metal–metal bond. A wider search can still find lower ones. A sputtered or ALD film isn't made so, and its structure may differ.", "known_errors": "An initial-state shift can have the wrong sign beside a defect: in our first 450 or so defects, r²SCAN's hole added 0.4 to 1.0 eV at a hydroxyl, and took 0.3 to 1.0 eV from a metal with trapped electrons, 0.2 ± 0.1 from a hydride's metal and 0.1 ± 0.2 from an O beside a vacancy. Beside a charged defect that was alone, with no free carriers, the shifts would be roughly 0.2 eV higher for each positive charge and lower for each negative one, which can be 100% of them, and that isn't added. The few drawn atoms leave the zero of the shifts with a hole unsure by about 0.04 eV, or 8% of a shift of 0.5 eV. In five defects' cells, a cutoff of 600 eV or four k-points moved r²SCAN's shifts by at most 0.01 eV, or 2% of their mean size. Between gases, such shifts were within about 5% of those of PySCF with all electrons, though each metal had only two or three gases. No larger cell was tried, and no second code has repeated a film.", "lab_check": "Against hydroxyls' measured O 1s shifts in eight crystalline hydroxides and oxyhydroxides, r²SCAN's were 14% (0.16 eV) off on average, mostly too small, which passes our bar of 25%. LAK's and HSE06's were 12% off. In amorphous InGaZnO₄, ZnGa₂O₄ and ZnAl₂O₄, seven separations of O 1s from a metal's line, less the same in that metal's own oxide, were 92% (0.23 eV) off in r²SCAN, which misses that bar, though the sources themselves scatter by 0.1 to 0.3 eV. The shifts of metal–metal bonds in GaSe and InSe had the right sign and were 33% too small, but are too few for a test. No shift at a vacancy or a hydride was checked.", "series": "XPS shifts: added H atoms in amorphous InGaZnO₄ of low density (5.24 g/cm³)", "cell": {"name": "cell 6, site 162, from a search of the whole cell", "atoms_with_no_defect": "In24 Ga24 Zn24 O96", "side_Å": 13.49, "film's_density_g/cm³": 5.24}, "charge": "−1", "hydrogen_is": "a hydroxyl", "atoms_within_4_Å_of_the_defect_or_described_below,_by_their_numbers_in_this_cell,_xyz_in_Å": "H 168: 0.00 0.00 0.00; O 162: 0.27 0.04 -0.92; Zn 53: -0.17 -1.57 -2.02; In 1: -0.54 1.72 -1.96; O 122: 0.65 3.21 0.66; O 101: 0.90 -3.22 0.36; O 89: 3.24 -1.08 0.24; Ga 37: 2.33 -2.48 -0.51; Ga 31: -0.74 -3.33 -0.57; O 150: 1.40 2.43 -2.06; O 75: -2.53 0.81 -2.25; Zn 57: 3.48 0.42 -0.84; O 96: -3.50 -0.73 0.59; O 138: -1.83 3.04 -0.89; O 157: -0.52 -0.47 -3.59; Ga 33: 2.07 3.09 -0.44; O 117: 2.00 -2.19 -2.34", "about_this_form": ["Unlike most, this form came from a search of the whole cell, and its H lies within 3.5 Å of the site.", "Its H is bonded as at charge +1, and metals nearby trap the two further electrons. Except in Ga-rich films with no In, such forms nearly always lie over their site's form at +1 in HSE06, even with the Fermi level at the conduction edge.", "The film doesn't go back once this defect is undone, so its changes include a lasting rearrangement."], "atoms": [{"line": "O 1s of atom 162", "is": "a hydroxyl's O", "neighbours_(and_how_many_O_each_metal_has)": "Zn at 2.00 Å (3 O), In at 2.14 Å (5 O); H at 0.963 Å", "from_the_defect_Å": 0.96, "in_the_perfect_film": "Zn at 1.89 Å (4 O), Zn at 1.99 Å (4 O), In at 2.08 Å (5 O)", "moved_from_there_Å": 0.54, "initial-state_shift_in_r²SCAN_eV": 0.65, "of_which_the_change_from_the_perfect_film_eV": 1.1, "shift_with_the_hole_eV": {"r²SCAN": 1.37, "LAK": 1.48, "HSE06": 1.37}}, {"line": "Ga 2p of atom 31", "is": "a metal with a share of the trapped electrons", "neighbours": "O at 1.87, 1.89 and 1.92 Å; nearest metal Zn at 2.35 Å", "from_the_defect_Å": 3.46, "in_the_perfect_film": "O at 1.80, 1.80, 1.82 and 1.92 Å; nearest metal Ga at 2.90 Å", "moved_from_there_Å": 0.27, "s_electrons_gained_in_r²SCAN": 0.1, "initial-state_shift_in_r²SCAN_eV": 0.0, "of_which_the_change_from_the_perfect_film_eV": -0.16, "shift_with_the_hole_eV": {"r²SCAN": -0.43, "LAK": -0.43, "HSE06": -0.47}}, {"line": "Zn 2p of atom 53", "is": "a metal with a share of the trapped electrons", "neighbours": "O at 1.95, 2.00 and 2.27 Å; nearest metal Ga at 2.35 Å", "from_the_defect_Å": 2.57, "in_the_perfect_film": "O at 1.89, 1.93, 1.96 and 2.11 Å; nearest metal Ga at 2.93 Å", "moved_from_there_Å": 0.44, "s_electrons_gained_in_r²SCAN": 0.08, "initial-state_shift_in_r²SCAN_eV": 0.96, "of_which_the_change_from_the_perfect_film_eV": 0.91, "shift_with_the_hole_eV": {"r²SCAN": 0.31, "LAK": 0.3, "HSE06": 0.24}}], "other_atoms_within_4_Å": {"columns": "the atom (and its neighbours), its distance from the defect in Å, its initial-state shift in r²SCAN, and the change in that from the perfect film, in eV", "rows": ["In 1 (5 O) 2.67 0.26 0.13", "O 122 (InGaZn) 3.34 -0.14 -0.01", "O 101 (Ga2Zn) 3.36 -0.09 -0.11", "O 89 (GaZn2) 3.42 0.15 0.10", "Ga 37 (4 O) 3.44 0.26 0.16", "O 150 (In2Ga) 3.48 0.08 0.20", "O 75 (In4) 3.48 0.29 -0.03", "Zn 57 (3 O, was 4 O) 3.61 0.73 0.94", "O 96 (InGa2) 3.63 0.35 -0.05", "O 138 (In3) 3.66 -0.56 -0.07", "O 157 (InGaZn) 3.66 0.37 0.43", "Ga 33 (4 O) 3.74 -0.27 0.09", "O 117 (InGa2Zn) 3.77 0.94 0.07"]}, "initial-state_shifts_in_r²SCAN_of_the_cell's_95_O_other_than_a_hydroxyl's": {"mean_change_from_the_perfect_film_of_the_9_within_4_Å_eV": 0.06, "greatest_eV": {"here": 1.12, "at_the_same_sites_in_the_perfect_film": 1.05}, "number_over_+0.8_eV": {"here": 4, "at_the_same_sites_in_the_perfect_film": 4}}, "rough_addition_to_the_shifts_beside_the_defect_if_it_were_alone,_with_no_background_or_free_carriers,_as_a_point_charge_in_the_film's_calculated_static_permittivity_eV": -0.25, "mean_seconds_for_one_hole_on_16_vCPUs,_with_the_last_two_starting_from_r²SCAN's_orbitals": {"the start in PBEsol": 278, "r²SCAN": 438, "LAK": 516, "HSE06": 2681}, "run_times": ["r²SCAN ground state, with core levels and field gradients, in VASP, 2 runs (168 to 169 atoms): 827 to 1,134 s each on 16 vCPUs (AMD EPYC, Intel Xeon).", "single points with a core hole in r²SCAN, then LAK, then HSE06, in VASP, 3 runs (169 atoms): 3,710 to 4,037 s each on 16 vCPUs (AMD EPYC, Intel Xeon).", "LAK ground state, with core levels and field gradients, in VASP (169 atoms): 1,516 s on 16 vCPUs (AMD EPYC).", "HSE06 ground state, with core levels and field gradients, in VASP (169 atoms): 2,897 s on 16 vCPUs (AMD EPYC)."]}